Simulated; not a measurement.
{"series": "A free film of antipolar orthorhombic (Pbca) HfO2 with (201) faces, 8 layers of cations thick, at its crystal's own lattice, with n × (H2O taken up) on each face of the cell", "what_changes": "the number n", "about": "These values are gathered from the members' own records, and the series may have further members that aren't given here. A pair of members is compared in the methods that have both. The methods disagree on it if two put it in opposite orders, each by more than any stated margin, and it's otherwise too close to tell if one is within that margin. Signs are counted likewise. A percentage is null where the mean size is within the margin. Agreement between methods doesn't show that they're right.", "quantities": [{"quantity": "the mean surface energy of its two faces, against free H2O at 0 K, in J/m²", "methods_and_checks": ["Single points, in VASP unless another code is named, on r²SCAN+rVV10 structures that the learned potential PET-MAD searched, at 0 K with static nuclei. One-shot HSE06 is HSE06's energy and levels on r²SCAN+rVV10's orbitals, without self-consistency. r²SCAN+rVV10's adsorption energies of water, with no vibrations, against 10 heats measured on oxides' powders: 39% off on average (our mark is 25%), and 10 are too large in size; the changes between them are 59% off (mark 50%), and 26 of 33 go the right way. This missed our marks. r²SCAN+rVV10's adsorption energies of water and ammonia, with no vibrations, against 6 from thermal desorption off single faces of TiO2 and MgO: 24% off on average (our mark is 25%), and 5 are too large in size; the changes between them are 40% off (mark 50%), and 6 of 6 go the right way. This met our marks. r²SCAN+rVV10's surface energies with water, against 7 measured on powders: 62% off on average (our mark is 25%), and 0 are too large in size; the changes between them are 92% off (mark 50%), and 13 of 17 go the right way. This missed our marks. A search with twice the effort, from another seed, found a lower form, by over 0.02 J/m², in 3 of 34 films with an ending or moved ions that keep their phase. The largest gain was 0.09 J/m², or 8% of their mean surface energy. The records give the forms so found, but a film with no such start may have missed as much."], "members": [{"member": "n = 3", "r²SCAN+rVV10": 0.724, "r²SCAN": 0.544, "PBEsol": 0.486, "LDA": 0.489, "one-shot HSE06": 0.491}, {"member": "n = 6", "note": "Some of its molecules are on no cation, and its levels depend on how those are turned, so they aren't compared.", "r²SCAN+rVV10": -0.052, "r²SCAN": -0.127, "PBEsol": -0.192, "LDA": -0.444, "one-shot HSE06": -0.047}], "agreement": {"margin": 0.02, "all methods": {"on_each_member's_sign": {"agree": 2, "disagree": 0}, "on_each_pair's_order": {"agree": 1, "disagree": 0}}, "r²SCAN against r²SCAN+rVV10": {"on_each_member's_sign": {"agree": 2, "disagree": 0}, "on_each_pair's_order": {"agree": 1, "disagree": 0}, "mean_difference": -0.127, "mean_absolute_difference_as_percent_of_the_mean_size": 32.9, "mean_absolute_difference_in_changes_between_members_as_percent_of_their_mean_size": 13.5}, "PBEsol against r²SCAN+rVV10": {"on_each_member's_sign": {"agree": 2, "disagree": 0}, "on_each_pair's_order": {"agree": 1, "disagree": 0}, "mean_difference": -0.189, "mean_absolute_difference_as_percent_of_the_mean_size": 48.7, "mean_absolute_difference_in_changes_between_members_as_percent_of_their_mean_size": 12.6}, "LDA against r²SCAN+rVV10": {"on_each_member's_sign": {"agree": 2, "disagree": 0}, "on_each_pair's_order": {"agree": 1, "disagree": 0}, "mean_difference": -0.314, "mean_absolute_difference_as_percent_of_the_mean_size": 80.8, "mean_absolute_difference_in_changes_between_members_as_percent_of_their_mean_size": 20.2}, "one-shot HSE06 against r²SCAN+rVV10": {"on_each_member's_sign": {"agree": 2, "disagree": 0}, "on_each_pair's_order": {"agree": 1, "disagree": 0}, "mean_difference": -0.114, "mean_absolute_difference_as_percent_of_the_mean_size": 30.7, "mean_absolute_difference_in_changes_between_members_as_percent_of_their_mean_size": 30.7}}}, {"quantity": "the film's energy over the compound's usual crystal, against free H2O at 0 K, in meV per cation", "methods_and_checks": ["Single points, in VASP unless another code is named, on r²SCAN+rVV10 structures that the learned potential PET-MAD searched, at 0 K with static nuclei. One-shot HSE06 is HSE06's energy and levels on r²SCAN+rVV10's orbitals, without self-consistency. r²SCAN+rVV10's adsorption energies of water, with no vibrations, against 10 heats measured on oxides' powders: 39% off on average (our mark is 25%), and 10 are too large in size; the changes between them are 59% off (mark 50%), and 26 of 33 go the right way. This missed our marks. r²SCAN+rVV10's adsorption energies of water and ammonia, with no vibrations, against 6 from thermal desorption off single faces of TiO2 and MgO: 24% off on average (our mark is 25%), and 5 are too large in size; the changes between them are 40% off (mark 50%), and 6 of 6 go the right way. This met our marks. r²SCAN+rVV10's surface energies with water, against 7 measured on powders: 62% off on average (our mark is 25%), and 0 are too large in size; the changes between them are 92% off (mark 50%), and 13 of 17 go the right way. This missed our marks. A search with twice the effort, from another seed, found a lower form, by over 0.02 J/m², in 3 of 34 films with an ending or moved ions that keep their phase. The largest gain was 0.09 J/m², or 8% of their mean surface energy. The records give the forms so found, but a film with no such start may have missed as much."], "members": [{"member": "n = 3", "r²SCAN+rVV10": 233.0, "r²SCAN": 201.3, "PBEsol": 182.5, "LDA": 170.1, "one-shot HSE06": 198.5}, {"member": "n = 6", "note": "Some of its molecules are on no cation, and its levels depend on how those are turned, so they aren't compared.", "r²SCAN+rVV10": 9.1, "r²SCAN": 7.6, "PBEsol": -13.2, "LDA": -99.3, "one-shot HSE06": 43.4}], "agreement": {"margin": 3.0, "all methods": {"on_each_member's_sign": {"agree": 1, "disagree": 1}, "on_each_pair's_order": {"agree": 1, "disagree": 0}}, "r²SCAN against r²SCAN+rVV10": {"on_each_member's_sign": {"agree": 2, "disagree": 0}, "on_each_pair's_order": {"agree": 1, "disagree": 0}, "mean_difference": -16.6, "mean_absolute_difference_as_percent_of_the_mean_size": 13.7, "mean_absolute_difference_in_changes_between_members_as_percent_of_their_mean_size": 13.5}, "PBEsol against r²SCAN+rVV10": {"on_each_member's_sign": {"agree": 1, "disagree": 1}, "on_each_pair's_order": {"agree": 1, "disagree": 0}, "mean_difference": -36.4, "mean_absolute_difference_as_percent_of_the_mean_size": 30.1, "mean_absolute_difference_in_changes_between_members_as_percent_of_their_mean_size": 12.6}, "LDA against r²SCAN+rVV10": {"on_each_member's_sign": {"agree": 1, "disagree": 1}, "on_each_pair's_order": {"agree": 1, "disagree": 0}, "mean_difference": -85.7, "mean_absolute_difference_as_percent_of_the_mean_size": 70.8, "mean_absolute_difference_in_changes_between_members_as_percent_of_their_mean_size": 20.3}, "one-shot HSE06 against r²SCAN+rVV10": {"on_each_member's_sign": {"agree": 2, "disagree": 0}, "on_each_pair's_order": {"agree": 1, "disagree": 0}, "mean_difference": -0.1, "mean_absolute_difference_as_percent_of_the_mean_size": 28.4, "mean_absolute_difference_in_changes_between_members_as_percent_of_their_mean_size": 30.7}}}, {"quantity": "the energy of the change from the bare film, against free H2O at 0 K, in eV for each (H2O taken up)", "methods_and_checks": ["Single points, in VASP unless another code is named, on r²SCAN+rVV10 structures that the learned potential PET-MAD searched, at 0 K with static nuclei. One-shot HSE06 is HSE06's energy and levels on r²SCAN+rVV10's orbitals, without self-consistency. r²SCAN+rVV10's adsorption energies of water, with no vibrations, against 10 heats measured on oxides' powders: 39% off on average (our mark is 25%), and 10 are too large in size; the changes between them are 59% off (mark 50%), and 26 of 33 go the right way. This missed our marks. r²SCAN+rVV10's adsorption energies of water and ammonia, with no vibrations, against 6 from thermal desorption off single faces of TiO2 and MgO: 24% off on average (our mark is 25%), and 5 are too large in size; the changes between them are 40% off (mark 50%), and 6 of 6 go the right way. This met our marks. r²SCAN+rVV10's surface energies with water, against 7 measured on powders: 62% off on average (our mark is 25%), and 0 are too large in size; the changes between them are 92% off (mark 50%), and 13 of 17 go the right way. This missed our marks. A search with twice the effort, from another seed, found a lower form, by over 0.02 J/m², in 3 of 34 films with an ending or moved ions that keep their phase. The largest gain was 0.09 J/m², or 8% of their mean surface energy. The records give the forms so found, but a film with no such start may have missed as much."], "members": [{"member": "n = 3", "r²SCAN+rVV10": -1.948, "r²SCAN": -1.83, "PBEsol": -1.73, "LDA": -2.099, "one-shot HSE06": -1.703}, {"member": "n = 6", "note": "Some of its molecules are on no cation, and its levels depend on how those are turned, so they aren't compared.", "r²SCAN+rVV10": -1.571, "r²SCAN": -1.432, "PBEsol": -1.387, "LDA": -1.768, "one-shot HSE06": -1.265}], "agreement": {"margin": 0.03, "all methods": {"on_each_member's_sign": {"agree": 2, "disagree": 0}, "on_each_pair's_order": {"agree": 1, "disagree": 0}}, "r²SCAN against r²SCAN+rVV10": {"on_each_member's_sign": {"agree": 2, "disagree": 0}, "on_each_pair's_order": {"agree": 1, "disagree": 0}, "mean_difference": 0.128, "mean_absolute_difference_as_percent_of_the_mean_size": 7.3, "mean_absolute_difference_in_changes_between_members_as_percent_of_their_mean_size": 5.6}, "PBEsol against r²SCAN+rVV10": {"on_each_member's_sign": {"agree": 2, "disagree": 0}, "on_each_pair's_order": {"agree": 1, "disagree": 0}, "mean_difference": 0.201, "mean_absolute_difference_as_percent_of_the_mean_size": 11.4, "mean_absolute_difference_in_changes_between_members_as_percent_of_their_mean_size": 9.0}, "LDA against r²SCAN+rVV10": {"on_each_member's_sign": {"agree": 2, "disagree": 0}, "on_each_pair's_order": {"agree": 1, "disagree": 0}, "mean_difference": -0.174, "mean_absolute_difference_as_percent_of_the_mean_size": 9.9, "mean_absolute_difference_in_changes_between_members_as_percent_of_their_mean_size": 12.2}, "one-shot HSE06 against r²SCAN+rVV10": {"on_each_member's_sign": {"agree": 2, "disagree": 0}, "on_each_pair's_order": {"agree": 1, "disagree": 0}, "mean_difference": 0.275, "mean_absolute_difference_as_percent_of_the_mean_size": 15.7, "mean_absolute_difference_in_changes_between_members_as_percent_of_their_mean_size": 16.2}}}, {"quantity": "the mean surface stress, in N/m", "methods_and_checks": ["Single points, in VASP unless another code is named, on r²SCAN+rVV10 structures that the learned potential PET-MAD searched, at 0 K with static nuclei. One-shot HSE06 is HSE06's energy and levels on r²SCAN+rVV10's orbitals, without self-consistency. It hasn't been checked against measurements. A search with twice the effort, from another seed, found a lower form, by over 0.02 J/m², in 3 of 34 films with an ending or moved ions that keep their phase. The largest gain was 0.09 J/m², or 8% of their mean surface energy. The records give the forms so found, but a film with no such start may have missed as much."], "members": [{"member": "n = 3", "r²SCAN+rVV10": 0.15}, {"member": "n = 6", "note": "Some of its molecules are on no cation, and its levels depend on how those are turned, so they aren't compared.", "r²SCAN+rVV10": 0.0}]}]}